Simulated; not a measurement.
{"formula": "BaGaSi", "space_group": "P6_3/mmc", "property": "electric field gradients and quadrupole couplings", "method": {"name": "r²SCAN", "program": "dft", "known_error": "In our tests on 74 crystals, 83 quadrupole couplings of various elements lay typically 10% from the measured ones, and within 25% four times in five, though small ones can be far off."}, "notes": ["The gradients are for atoms at rest. Vzz is the tensor's principal value of largest size. A coupling is the size of eQVzz/h, for the isotope's tabulated quadrupole moment Q (Stone, IAEA, INDC(NDS)-0833, 2021). A site's number counts its element's sites in the structure's order."], "caution": "Some of these results are doubtful; see the notes after them.", "values": {"sites": {"Ba1": {"Vzz_1e21_V_per_m2": -2.28, "asymmetry": 0.0, "isotope": "137Ba", "quadrupole_coupling_size_MHz": 13.0, "highest_NQR_line_MHz": 6.51}, "Ba2": {"Vzz_1e21_V_per_m2": -2.01, "asymmetry": 0.0, "isotope": "137Ba", "quadrupole_coupling_size_MHz": 11.5, "highest_NQR_line_MHz": 5.74}, "Ga": {"Vzz_1e21_V_per_m2": 0.98, "asymmetry": 0.0, "Vzz_axis": "along c", "isotope": "69Ga", "quadrupole_coupling_size_MHz": 4.05, "highest_NQR_line_MHz": 2.02}, "Si": {"Vzz_1e21_V_per_m2": -1.7, "asymmetry": 0.0}}}, "structure": {"cell": {"a": 4.232, "c": 20.665}, "sites": [["Ba", "2a", 0, 0, 0], ["Ba", "2b", 0, 0, 0.25], ["Ga", "4f", "1/3", "2/3", 0.1252], ["Si", "4f", "1/3", "2/3", 0.6248]], "relaxed_in": "r²SCAN", "starting_structure": "a calculated one from the Open Quantum Materials Database"}, "ground_state": {"method": "r²SCAN", "program": "dft", "energy_above_hull_meV_per_atom": 0, "magnetic_order": "none"}, "notes_on_the_results": {"notes": ["By Löwdin's projections, Ga's p orbital along the axis of Vzz holds 0.85 electrons, and the two across it 0.73 each on average. These counts move charge from anions to cations, so they compare only between sites with like neighbours, and to about 0.03 electron. In our tests an imbalance of under 0.2 electron followed the gradient poorly.", "At Ba1, Ba2 and Si, a coarser mesh of k-points may change the gradient by up to a quarter, or by 0.04 × 10²¹ V/m² where it is small."]}, "run_times": {"this_property": ["r²SCAN single point with electric field gradients (12 atoms, 900 k-points): 10 s on 16 vCPUs (AMD EPYC).", "r²SCAN single point with electric field gradients (12 atoms, 432 k-points): 18 s on 4 vCPUs (AMD EPYC).", "r²SCAN single point (12 atoms, 432 k-points): 25 s on 4 vCPUs (AMD EPYC).", "Together these used 5.5 vCPU-minutes."]}}